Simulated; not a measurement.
{"subject": "InGaZnO₄ with Sb on 4% of the Zn sites (4.9×10²⁰ cm⁻³)", "series": ["Dopants on 4% of the Zn sites of InGaZnO₄ (4.9×10²⁰ cm⁻³)", "Sb on Zn in InGaZnO₄"], "host": {"name": "InGaZnO₄", "space_group": "R3m", "conventional_vectors_ang": {"a": [-1.655, 2.867, 0.0], "b": [3.311, 0.0, 0.0], "c": [0.0, 0.0, -25.765]}, "about": "Its lattice was relaxed beforehand in our DFT code, with r²SCAN. It's a crystal with its Ga and Zn in separate layers. Real IGZO has those mixed, and in transistors is mostly amorphous.", "conduction_edge_at": "Γ", "valence_edge_at": "0.33 of the way from Γ to Z"}, "cell": {"about": "One neutral dopant in a periodic cell with the undoped lattice, so the dopants form an ordered array, all of them substitutional, with no pairs, clusters or compensating defects. It doesn't show whether so much can be dissolved, or how much of it would be active in a real sample. In particular, one neutral dopant can't form a negative DX centre by taking another's electron.", "formula": "Zn24In25Ga25O100Sb", "nearest_dopants_apart_ang": 12.8, "vectors_ang": [[0.0, -9.557, -8.588], [8.277, -4.779, 8.588], [-8.277, -4.779, 8.588]]}, "structure": {"method": "r²SCAN in VASP 6.6.1 (our patched build), on a k-mesh of 3×3×3, through Γ, with our own optimiser. PBEsol first relaxed 6 starts with no symmetry in a cell of 63 atoms: the dopant on its site, with its neighbours moved out or in, with a bond broken in either of two ways, and shaken. r²SCAN then relaxed the lowest few there, each with the symmetry that it nearly had, and the best once more with no symmetry and a bond stretched. That search was repeated in a cell of 28 atoms, where free electrons cost more, and its best form, if new, was tried too. The lowest, and up to five others that might be lower at this concentration, were then relaxed in this cell. A form with less symmetry is taken only if it's lower by about 0.03 eV. In r²SCAN, a dopant whose valence differs from the replaced atom's began with a moment, and unless one is given lost it, or was lower without it. A hybrid's own relaxation, which wasn't run, might trap a carrier that this leaves free.", "known_error": "The search can miss a lower form for a dopant with two or more spare electrons. ", "site": "Zn site, beside 4 O", "point_group": "m", "keeps_the_site's_symmetry": false, "dopant's_move_ang": 0.25, "bonds_ang": ["O 2.062", "O 2.125", "O 2.166", "O 2.166"], "the_replaced_atom's_bonds_ang": ["O 1.969", "O 1.993", "O 1.993", "O 1.993"], "atoms_near_the_dopant_ang": ["Sb 0.000 0.000 0.000", "O 0.000 2.001 0.498", "O 0.000 0.323 -2.100", "O -1.917 -0.757 0.664", "O 1.917 -0.757 0.664", "O 0.000 0.166 2.388", "Zn -1.698 -2.673 -0.001", "Zn 1.698 -2.673 -0.001", "Ga -1.741 -0.743 2.629", "Ga 1.741 -0.743 2.629", "Ga 0.000 2.108 2.598", "Zn 3.450 0.283 -0.034", "Zn -3.450 0.283 -0.034", "Zn 1.685 3.112 -0.007", "Zn -1.685 3.112 -0.007", "O 0.000 -3.542 0.577", "In -1.676 -0.707 -3.122", "In 1.677 -0.707 -3.122", "O -1.650 -2.590 -1.971", "O 1.650 -2.590 -1.971", "In 0.000 2.214 -3.119", "O 3.293 0.244 -1.981", "O -3.293 0.244 -1.981", "O -3.323 2.155 0.578", "O 3.323 2.155 0.578", "O 1.639 3.113 -1.963", "O -1.639 3.113 -1.963", "O -1.664 -2.640 2.552", "O 1.664 -2.640 2.552"]}, "lattice_strain": {"method": "r²SCAN in VASP 6.6.1 (our patched build): the doped cell's stress, less the undoped cell's and corrected for the plane waves' cutoff and the forces left on its atoms, over the host's stiffness. This is the strain that would free the cell, to first order, averaged over the dopant's orientations. It includes the free carriers' own effect. The bands below are at the undoped lattice, and the gap's further change is the undoped host's under this strain, in r²SCAN.", "known_error": "Against measured lattices, for 17 dopants in Si, Ge, diamond, GaAs, GaSb and two oxides, the median error in the strain over the dopants' density was 0.25 Å³, or 9%, with every sign right, which passed our check. In those oxides, Nb's in SrTiO₃ was 1% too large, and Sn's in In₂O₃ 37% too small. It has no layered host.", "mean_linear_strain_percent": 0.232, "by_axis_percent": {"across c": 0.151, "along c": 0.394}, "linear_strain_over_the_dopants'_density_ang3": 4.73, "gap's_further_change_eV": -0.031}, "bands": {"method": "Each method is a self-consistent run in VASP 6.6.1 (our patched build) on the structure above, with a Gaussian smearing of 0.08 eV and no spin–orbit coupling. Our own script unfolds its orbitals by projecting them on the host's Bloch states. A doped cell's band edge is where most of the weight of the host's edge state has gone, so the dopant's own states may lie in the gap beyond it. Where the dopant splits degenerate states, an edge or valley is the mean of those that fold onto one k-point of the cell. Changes are from the same cell with no dopant, and an edge's own shift is against the mean potential at the cores of the host's atoms beyond the dopant's neighbours. A share on an atom is that of the weight within all the atoms' spheres. Carriers count as free where over half of their orbital (or 35%, if that gives a whole number of them) lies on the host's few states nearest the edge, or nearly all on its nearest dozen, and the edge itself holds some. Two filled orbitals that share one such state evenly count as one. The plane waves reach 430 eV, with the PAW files Ga_d_GW, In_d_GW, O_GW, Sb_GW and Zn_GW. The undoped host's Fermi surface for that many carriers comes from fine k-meshes of its primitive cell, in the same method, at 0 K, and gives the rigid bands' values. The unfolded band's shift and slope at one pair of k-points then give the values with the dopant, and those with the same carriers in a uniform background in its place. Those points lie away from the array's Bragg planes, on HSE06's surface for the nearest of 0.5, 1, 2 or 3 carriers in the cell. An ordered array also slows an orbital just by mixing in the host's states that it folds nearby, as a random alloy wouldn't. So the slope is divided by that which the same mixture of up to 14 of the nearest would have in the rigid bands. The Fermi level and the edges keep the array's repulsion between those states, except among nearly level ones, whose mean is taken. The optical mass is ne²/ε₀ωp², with ωp unscreened, so a measured plasma edge lies lower by about √ε∞. It has no enhancement by phonons. None of these functionals has the carriers' dynamical screening, which narrows a real doped crystal's gap, and only the hybrid has part of their exchange. The absorption edge is the lowest vertical transition that the carriers don't block, whether or not it's allowed, with no excitons or band tails. The band that holds no carriers is taken to shift as its edge does. The array folds host states near the conduction edge onto each other, and the dopant's self-consistent potential mixes them. The scattering potential is the root-mean-square matrix element between those that first become nearly level, about 0.80 eV from the edge and 0.50 Å⁻¹ apart, times the cell's volume. Where a second band is nearly level at the same wavevector, the mean includes the element with it too, which may be zero by symmetry. In the Born approximation the rate of scattering between them goes as its square. It isn't a mobility, and says nothing of scattering between other states. It's left out where the dopant mixes them strongly with further levels. Levels are from the doped cell's valence edge, and their ranges are over the k-points that were run. The dopant's own are the states with over a quarter of their weight on it, within the energies that were looked at.", "known_error": "The masses missed our check against measured plasma energies: for 10 pairs of host and dopant, HSE06's median error was 32%, and the meta-GGAs' 19 to 34%. In HSE06, Mo in In₂O₃ got no mass, and counts as a miss. P in Ge was within 1%, Sn in In₂O₃ about 10% too light, C in GaAs 45% too heavy, and Nb in SrTiO₃ 65% too light. Two labs' masses for Al in ZnO themselves differ by a factor of 1.8. The rise of the absorption edge, or of the Fermi level over the valence edge, missed our check: for 10 donors in oxides and GaN, HSE06's was always above the measured one, by a median of 0.24 eV, or 82%, and the meta-GGAs' by 0.23 to 0.29 eV. It had the right order in 39 of the 41 pairs of one lab's samples that differ by over 0.05 eV. The gap's narrowing by carriers missed our check: for Si in β-Ga₂O₃ and Zn in GaAs, HSE06 gave only about 12% of that inferred from measurements, and the meta-GGAs about 5%. Which of a dopant's carriers are bound, and its own levels, weren't checked against measurements, and one dopant in a cell can't be a mixture of charge states. Mo on 6.25% of In₂O₃'s In sites has no free electrons here in HSE06, though measured Mo-doped films have 2 to 5×10²⁰ cm⁻³. In our tests on F in ZnO and Al in Si, a cutoff of 620 eV with finer grids moved the meta-GGAs' change of gap, Fermi level and mass by at most 1%. For Al in 54 atoms of Si, a finer k-mesh moved HSE06's by 3%, 1% and under 1%. The array's shape matters. For 147 dopants in two shapes of cell, scaled to one concentration, r²SCAN's change of gap differed by a median of 0.012 eV (28% of it), and for one in ten by over 0.04 eV, or more than its own size. Between two shapes of cell, for 120 donors and acceptors in r²SCAN, the dopant's effect on the Fermi level differed by a median of 0.006 eV (2% of its depth), and for one in ten by over 0.04 eV (9%). Its effect on the mass differed by under 4% of the mass for nine in ten.", "r²SCAN, a meta-GGA": {"k_mesh": "3×3×3, through Γ", "spin": "It was run without spin.", "outcome": "Each dopant gives 1 free electron to the host's conduction band, or 4.9×10²⁰ cm⁻³.", "undoped_gap_eV": 1.749, "gap_change_eV": 0.298, "conduction_edge": {"shift_eV": 0.267, "weight_kept_percent": 67, "on_the_dopant_percent": 9.9, "split_between": [{"shift_eV": -0.719, "weight_percent": 32}, {"shift_eV": 0.267, "weight_percent": 67}]}, "valence_edge": {"shift_eV": -0.031, "weight_kept_percent": 89, "on_the_dopant_percent": 0.0}, "free_electrons": {"with_the_dopant": {"fermi_level_above_the_conduction_edge_eV": 0.587, "fermi_level_above_the_valence_edge_eV": 2.634, "absorption_edge's_rise_eV": 0.888, "optical_mass_in_electron_masses": 0.399, "unscreened_plasma_energy_eV": 1.3}, "undoped_in_a_uniform_background": {"gap_change_eV": -0.001, "fermi_level_above_the_conduction_edge_eV": 0.789, "absorption_edge's_rise_eV": 0.791, "optical_mass_in_electron_masses": 0.353, "unscreened_plasma_energy_eV": 1.38}, "undoped_with_rigid_bands": {"fermi_level_above_the_conduction_edge_eV": 0.788, "absorption_edge's_rise_eV": 0.79, "optical_mass_in_electron_masses": 0.354, "optical_mass_by_axis": {"across c": 0.354, "along c": 0.354}, "unscreened_plasma_energy_eV": 1.38, "states_at_the_fermi_level_per_eV_cm3": 1.1e+21}}, "band_at_the_fermi_surface": {"slope_over_the_undoped_band's": 0.89, "with_only_the_seven_nearest_put_down_to_the_array": 0.88, "with_the_array's_own_slowing": 0.85, "weight_kept_percent": 89, "on_the_dopant_percent": 2.2, "mostly_in_its_shell": "s", "on_the_replaced_atom_when_undoped_percent": 0.3}, "scattering_potential_for_electrons_eV_ang3": 180.0, "impurity_bands_in_the_gap": [{"mean_eV": 1.21, "range_eV": [1.06, 1.25], "filled_percent": 100, "on_the_dopant_percent": 28, "on_its_neighbours_percent": 48, "can_hold_electrons": 2}], "dopant's_own_levels": [{"shell": "s", "lies": "in the gap", "mean_eV": 1.22, "range_eV": [1.17, 1.25], "filled_percent": 100, "on_the_dopant_percent": 28}], "energies_looked_at_eV": [-1.2, 5.5]}, "TASK, a meta-GGA made for band gaps": {"k_mesh": "3×3×3, through Γ", "spin": "It was run without spin.", "outcome": "Each dopant gives 1 free electron to the host's conduction band, or 4.9×10²⁰ cm⁻³.", "undoped_gap_eV": 2.669, "gap_change_eV": 0.171, "conduction_edge": {"shift_eV": 0.132, "weight_kept_percent": 86, "on_the_dopant_percent": 4.1, "split_between": [{"shift_eV": -1.427, "weight_percent": 14}, {"shift_eV": 0.132, "weight_percent": 86}]}, "valence_edge": {"shift_eV": -0.039, "weight_kept_percent": 90, "on_the_dopant_percent": 0.0}, "free_electrons": {"with_the_dopant": {"fermi_level_above_the_conduction_edge_eV": 0.61, "fermi_level_above_the_valence_edge_eV": 3.45, "absorption_edge's_rise_eV": 0.783, "optical_mass_in_electron_masses": 0.401, "unscreened_plasma_energy_eV": 1.3}, "undoped_in_a_uniform_background": {"gap_change_eV": -0.011, "fermi_level_above_the_conduction_edge_eV": 0.718, "absorption_edge's_rise_eV": 0.709, "optical_mass_in_electron_masses": 0.367, "unscreened_plasma_energy_eV": 1.36}, "undoped_with_rigid_bands": {"fermi_level_above_the_conduction_edge_eV": 0.714, "absorption_edge's_rise_eV": 0.716, "optical_mass_in_electron_masses": 0.369, "optical_mass_by_axis": {"across c": 0.366, "along c": 0.375}, "unscreened_plasma_energy_eV": 1.35, "states_at_the_fermi_level_per_eV_cm3": 1.2e+21}}, "band_at_the_fermi_surface": {"slope_over_the_undoped_band's": 0.92, "with_only_the_seven_nearest_put_down_to_the_array": 0.92, "with_the_array's_own_slowing": 0.88, "weight_kept_percent": 93, "on_the_dopant_percent": 1.4, "mostly_in_its_shell": "s", "on_the_replaced_atom_when_undoped_percent": 0.3}, "scattering_potential_for_electrons_eV_ang3": 130.0, "impurity_bands_in_the_gap": [{"mean_eV": 1.35, "range_eV": [1.28, 1.37], "filled_percent": 100, "on_the_dopant_percent": 30, "on_its_neighbours_percent": 51, "can_hold_electrons": 2}], "dopant's_own_levels": [{"shell": "s", "lies": "in the gap", "mean_eV": 1.35, "range_eV": [1.28, 1.37], "filled_percent": 100, "on_the_dopant_percent": 30}], "energies_looked_at_eV": [-1.2, 6.3]}, "LAK, a meta-GGA made for gaps and bonding": {"k_mesh": "3×3×3, through Γ", "spin": "It was run without spin.", "outcome": "Each dopant gives 1 free electron to the host's conduction band, or 4.9×10²⁰ cm⁻³.", "undoped_gap_eV": 1.98, "gap_change_eV": 0.274, "conduction_edge": {"shift_eV": 0.242, "weight_kept_percent": 73, "on_the_dopant_percent": 8.7, "split_between": [{"shift_eV": -0.841, "weight_percent": 27}, {"shift_eV": 0.242, "weight_percent": 73}]}, "valence_edge": {"shift_eV": -0.032, "weight_kept_percent": 90, "on_the_dopant_percent": 0.0}, "free_electrons": {"with_the_dopant": {"fermi_level_above_the_conduction_edge_eV": 0.59, "fermi_level_above_the_valence_edge_eV": 2.844, "absorption_edge's_rise_eV": 0.866, "optical_mass_in_electron_masses": 0.402, "unscreened_plasma_energy_eV": 1.3}, "undoped_in_a_uniform_background": {"gap_change_eV": 0.006, "fermi_level_above_the_conduction_edge_eV": 0.763, "absorption_edge's_rise_eV": 0.771, "optical_mass_in_electron_masses": 0.358, "unscreened_plasma_energy_eV": 1.37}, "undoped_with_rigid_bands": {"fermi_level_above_the_conduction_edge_eV": 0.762, "absorption_edge's_rise_eV": 0.764, "optical_mass_in_electron_masses": 0.359, "optical_mass_by_axis": {"across c": 0.357, "along c": 0.361}, "unscreened_plasma_energy_eV": 1.37, "states_at_the_fermi_level_per_eV_cm3": 1.2e+21}}, "band_at_the_fermi_surface": {"slope_over_the_undoped_band's": 0.89, "with_only_the_seven_nearest_put_down_to_the_array": 0.89, "with_the_array's_own_slowing": 0.85, "weight_kept_percent": 90, "on_the_dopant_percent": 2.1, "mostly_in_its_shell": "s", "on_the_replaced_atom_when_undoped_percent": 0.4}, "scattering_potential_for_electrons_eV_ang3": 170.0, "impurity_bands_in_the_gap": [{"mean_eV": 1.29, "range_eV": [1.17, 1.33], "filled_percent": 100, "on_the_dopant_percent": 30, "on_its_neighbours_percent": 48, "can_hold_electrons": 2}], "dopant's_own_levels": [{"shell": "s", "lies": "in the gap", "mean_eV": 1.3, "range_eV": [1.17, 1.33], "filled_percent": 100, "on_the_dopant_percent": 30}], "energies_looked_at_eV": [-1.2, 5.8]}, "no_result": {"HSE06": "It wasn't run in this cell."}, "agreement": "The methods agree on the number of free carriers. At the undoped lattice the gap widens in r²SCAN, TASK and LAK. Against the rigid bands', the optical mass rises in r²SCAN, TASK and LAK."}, "run_times": ["PBEsol relaxation of a doped cell in VASP, 12 runs (28 to 63 atoms): 82 to 406 s each on 8 vCPUs (AMD EPYC, Intel Xeon).", "r²SCAN relaxation of a doped cell in VASP, 22 runs (28 to 175 atoms): 670 to 24,836 s each on 32 vCPUs (AMD EPYC, Intel Xeon).", "r²SCAN relaxation of a doped cell in VASP, 5 runs (28 atoms): 983 to 3,017 s each on 16 vCPUs (AMD EPYC).", "r²SCAN relaxation of a doped cell in VASP (28 atoms): 1,110 s on 8 vCPUs (AMD EPYC).", "r²SCAN bands of the doped cell in VASP (175 atoms): 6,300 s on 32 vCPUs (Intel Xeon).", "r²SCAN bands of the undoped cell in VASP (175 atoms): 2,347 s on 32 vCPUs (AMD EPYC).", "r²SCAN bands of the undoped cell with carriers in a uniform background in VASP (175 atoms): 4,016 s on 32 vCPUs (Intel Xeon).", "TASK bands of the doped cell in VASP (175 atoms): 11,946 s on 32 vCPUs (AMD EPYC).", "TASK bands of the undoped cell in VASP (175 atoms): 14,621 s on 32 vCPUs (AMD EPYC).", "TASK bands of the undoped cell with carriers in a uniform background in VASP (175 atoms): 7,512 s on 32 vCPUs (AMD EPYC).", "LAK bands of the doped cell in VASP (175 atoms): 6,370 s on 32 vCPUs (AMD EPYC).", "LAK bands of the undoped cell in VASP (175 atoms): 4,769 s on 32 vCPUs (AMD EPYC).", "LAK bands of the undoped cell with carriers in a uniform background in VASP (175 atoms): 3,983 s on 32 vCPUs (AMD EPYC).", "r²SCAN stress of the doped cell in VASP (175 atoms): 10,597 s on 32 vCPUs (AMD EPYC).", "r²SCAN stress of the undoped cell in VASP (175 atoms): 6,287 s on 32 vCPUs (AMD EPYC)."]}